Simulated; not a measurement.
{"formula": "NbSbF10", "space_group": "P-1", "property": "surface energy and band edges", "of": {"face": "(0 1 -4)", "termination": "4 F (out of 7 F), with 3 F (out of 7 F) at 1.51 Å and Nb2Sb2F6 at 1.79 Å beneath it as cut"}, "method": {"name": "r²SCAN+rVV10 on a slab, with HSE06 for the band edges that are marked so", "program": "dft", "known_error": "In our tests on ten faces, ionisation energies were on average 0.4 eV off in HSE06 and 0.8 in r²SCAN, and up to 1.1 and 1.7 too low (MgO), and seven faces' affinities 0.3 and 0.4 eV off on average, and up to 0.9 and 1.2; the surface energy is untested."}, "notes": ["The band edges are the crystal's own, and leave out the face's states in the gap.", "Layers, chains or molecules can stay where the learned potential left them, with forces under the limit, so the outer atoms' moves are unsure.", "The cut isn't flat, but goes round some atoms.", "The cut breaks no bond between nearest neighbours.", "The slab is bare and stoichiometric. A learned potential (PET-OMat) chose its cut and starting positions, from which r²SCAN+rVV10 relaxed it, with its middle held. A reconstruction may have been missed.", "The values leave out spin–orbit coupling.", "The remaining notes are on the crystal's structure and ground state.", "The gap of a halide in r²SCAN+rVV10 is typically 25 to 35% too narrow, by our tests."], "caution": "The crystal's structure or ground state is in some doubt; see the notes after the results.", "structure": {"cell": {"a": 5.526, "b": 7.082, "c": 9.167, "alpha": 87.46, "beta": 74.67, "gamma": 79.64}, "sites": [["Nb", "2i", 0.1698, 0.3587, 0.2123], ["Sb", "2i", 0.4712, 0.2316, 0.6876], ["F", "2i", -0.0309, 0.8172, 0.8606], ["F", "2i", 0.0438, 0.3345, 0.4171], ["F", "2i", 0.2099, 0.4644, 0.7411], ["F", "2i", 0.2018, 0.5356, 0.0567], ["F", "2i", 0.2139, 0.0955, 0.6862], ["F", "2i", 0.258, 0.975, 0.3566], ["F", "2i", 0.2931, 0.5946, 0.3039], ["F", "2i", 0.4352, 0.197, 0.8955], ["F", "2i", 0.4837, 0.7017, 0.5154], ["F", "2i", 0.501, 0.2432, 0.1794]], "relaxed_in": "r²SCAN+rVV10", "starting_structure": "a measured one from the Crystallography Open Database", "slab": {"atoms": 192, "thickness_A": 16.9, "surface_cell": {"a": 5.53, "b": 29.27, "gamma": 93.9}}}, "values": {"surface_energy_J_per_m2": 0.15, "ionisation_energy_eV": 10.93, "electron_affinity_eV": 5.48, "ionisation_energy_hse06_eV": 12.15, "electron_affinity_hse06_eV": 5.14, "gap_at_face_eV": 4.55, "filled_surface_states_above_valence_top_eV": 0.54, "empty_surface_states_below_conduction_bottom_eV": 0.36, "tensile_surface_stress_averaged_over_directions_N_per_m": 0.0, "outer_atoms_move_out_from_slab_middle_A": {"F": 0.0}}, "ground_state": {"method": "r²SCAN+rVV10", "program": "dft", "energy_above_hull_meV_per_atom": 0, "magnetic_order": "none"}, "notes_on_the_results": {"notes": ["The remaining notes are on the crystal's structure and ground state.", "The crystal's relaxation moved far from the starting structure.", "Its volume ends 10% smaller than in the measured structure from which it began. The calculation leaves out thermal and zero-point expansion."]}, "run_times": {"this_property": ["The learned potential PET-OMat, first guess at the structure, which DFT may not use (24 atoms): 14 s on 4 vCPUs (Intel Xeon).", "The learned potential PET-OMat, screening and relaxations of candidate slabs, 4 runs: from 3.4 min (at most 128 atoms, 1 face) to 10 min (at most 128 atoms, 14 faces) on 16 vCPUs, summing to 24 min.", "r²SCAN+rVV10 relaxation in a fixed cell, 8 runs (cell with vacuum): from 29 s (48 atoms, 9 k-points, 6 steps) to 2.0 min (192 atoms, 3 k-points, 6 steps) on 16 vCPUs (AMD EPYC), summing to 6.8 min.", "r²SCAN+rVV10 single point, 15 runs: from 8 s (24 atoms, 36 k-points) to 2.0 min (192 atoms, 4 k-points, cell with vacuum) on 16 vCPUs (AMD EPYC), summing to 7.7 min.", "r²SCAN+rVV10 single point with band energies, 5 runs: from 8 s (24 atoms, 24 k-points, bands at 1 k-point) to 5.3 min (192 atoms, 4 k-points, bands at 14 k-points, cell with vacuum) on 16 vCPUs (AMD EPYC), summing to 9.1 min.", "r²SCAN+rVV10 single point with band energies (24 atoms, 18 k-points, bands at 1 k-point): 10 s on 4 vCPUs (AMD EPYC).", "HSE06 single point with band energies (24 atoms, 18 k-points, bands at 1 k-point): 23 s on 16 vCPUs (AMD EPYC).", "HSE06 single point, 3 runs (48 atoms, 6 k-points, cell with vacuum): 14 min each on 16 vCPUs (AMD EPYC), summing to 42 min.", "HSE06 single point (120 atoms, 3 k-points, cell with vacuum): 54 min on 32 vCPUs (AMD EPYC).", "Together these used 53 vCPU-hours.", "These runs were for 4 cuts of its faces together."]}}